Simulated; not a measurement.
{"formula": "Co7Ga", "space_group": "Fm-3m", "property": "magnetic ground state among collinear orders", "method": {"name": "r²SCAN", "program": "dft", "known_error": "On metals of V to Ni other than oxides and halides in our tests, it told rightly whether a magnet has a net moment or is an antiferromagnet in 82 of 96, made strong magnets' net moments 14% too large on average, and gave moments to 13 of 22 that have no magnetic order. Its competing phases and elements may have used one too. Put on one zero, their energies agreed within 0.13 meV per atom in nine of ten, but about one magnetic run in fifty ended in another state."}, "notes": ["The moments are spins alone, and a site's is that within a sphere whose radius is about 0.4 of its atom's shortest bond.", "A label such as Co1 counts that element's sites, in the structure's order.", "Moments that are too large can reverse the polarisation's sign, as they do in iron.", "r²SCAN puts the magnetic metals Cr, Fe and Co too low in energy beside many of their compounds, so one that has been made can seem unstable, most of all where that element is among its competing phases.", "In our tests r²SCAN made most magnetic metals' net moments too large, a few by over half. A weak moment can be several times too large, and even a large one may not be real."], "caution": "Some of these results are doubtful; see the notes after them.", "structure": {"cell": {"a": 7.099}, "sites": [["Co", "4a", 0, 0, 0], ["Co", "24d", 0, 0.25, 0.25], ["Ga", "4b", 0.5, 0.5, 0.5]], "relaxed_in": "r²SCAN", "starting_structure": "a guess, made by putting other elements into a known structure and scaling its cell"}, "values": {"magnetic_order": "ferromagnetic", "kind_of_order_is_decided_in_this_method": true, "net_moment_μB_per_formula_unit": 11.94, "magnetisation_T": 1.56, "site_moments_μB": {"Co1": 1.95, "Co2": 1.79, "Ga": -0.05}, "spin_polarisation_at_fermi_level_percent": -69, "list_of_orders": [{"order": "parallel spins", "energy_meV_per_magnetic_atom": 0}, {"order": "spins opposed in 1/4 of the Co1–Co2 pairs at 2.51 Å and 1/4 of the Co2–Co2 pairs at 2.51 Å", "energy_meV_per_magnetic_atom": 140}, {"order": "spins opposed in all of the Co1–Co2 pairs at 2.51 Å and none of the Co2–Co2 pairs at 2.51 Å", "energy_meV_per_magnetic_atom": 143}]}, "ground_state": {"method": "r²SCAN", "program": "dft", "energy_above_hull_meV_per_atom": 50}, "notes_on_the_results": {"notes": ["By their coarse meshes of k-points, the list's energies can be several meV off.", "The polarisation is averaged over about 0.1 eV, and is negative since it favours the minority spin.", "This is the lowest state found from 11 collinear starts. The list's distances and energies, per Co, are from rougher runs with fewer k-points, on the structure relaxed from parallel spins. With the two compared states relaxed and with the full k-points, the best other state lies 123 meV per Co higher. The list leaves out further states, from +159 up."]}}